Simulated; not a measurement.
{"formula": "CrCl3·6H2O", "space_group": "C2/c", "property": "relaxed structure and formation energy", "method": {"name": "r²SCAN+U+rVV10 (U = 1 eV on Cr)", "program": "dft", "known_error": "On molecular and organic crystals with hydrogen in our tests, none with a Hubbard U, it put 14 formation energies 0.1 eV per atom below their measured enthalpies, and made volumes 5% too small, on average. Its competing phases and elements may have used any of our builds. Put on one zero, their energies agreed within 0.13 meV per atom in nine of ten, but about one magnetic run in fifty ended in another state."}, "notes": ["A learned potential took the relaxation's first steps, and DFT finished it. No distortion of lower symmetry was looked for, except any that an order of spins or orbitals brings, so the crystal may be unstable against one.", "The hull is built from a list of measured and predicted phases of these elements, in the same method. Most of those were relaxed by a learned potential and then loosely by DFT, which in a few left the potential's cell as it was.", "The energies of the metals with a U, and of O₂, F₂ and Cl₂, each have a shift that is fitted to measured formation enthalpies.", "The formation energy leaves out zero-point energy, which matters with so much hydrogen.", "A label such as O1 counts that element's sites, in the structure's order.", "The formation energy is relative to Cr's fitted energy, O₂'s fitted energy, H₂ molecules and Cl₂'s fitted energy.", "In our tests on oxides, the gap in r²SCAN with a U missed measured ones by 0.5 eV on average, and was about as often too wide as too narrow.", "r²SCAN+U+rVV10 can choose the wrong magnetic order, or give one to a crystal that really has none."], "caution": "Some of these results are doubtful; see the notes after them.", "structure": {"cell": {"a": 12.068, "b": 6.496, "c": 11.562, "beta": 94.58}, "sites": [["Cr", "4c", 0.25, 0.25, 0], ["O", "8f", 0.1044, 0.1891, 0.0657], ["O", "8f", 0.0786, 0.2451, 0.5679], ["O", "8f", 0.1982, 0.4774, 0.4365], ["H", "8f", 0.0366, 0.2081, 0.0106], ["H", "8f", 0.0887, 0.2609, 0.1375], ["H", "8f", 0.0662, 0.31, 0.642], ["H", "8f", 0.1514, 0.4789, 0.3633], ["H", "8f", 0.1127, 0.1118, 0.5864], ["H", "8f", 0.1601, 0.3865, 0.4901], ["Cl", "4e", 0, 0.4439, 0.25], ["Cl", "8f", 0.1854, 0.0838, 0.8319]], "relaxed_in": "r²SCAN+U+rVV10 (U = 1 eV on Cr)", "before_relaxation": {"source": "a calculated one from the Materials Cloud three-dimensional crystals database, as copied in the data set Massive Atomic Diversity", "space_group": "C2/c", "cell": {"a": 11.341, "b": 6.945, "c": 11.566, "beta": 93.67}, "sites": [["Cr", "4c", 0.25, 0.25, 0], ["O", "8f", 0.0928, 0.2072, 0.0615], ["O", "8f", 0.1035, 0.2526, 0.5686], ["O", "8f", 0.205, 0.4897, 0.4359], ["H", "8f", 0.0199, 0.2115, 0.006], ["H", "8f", 0.0744, 0.2818, 0.1317], ["H", "8f", 0.0879, 0.3045, 0.646], ["H", "8f", 0.1517, 0.4942, 0.3637], ["H", "8f", 0.1604, 0.1438, 0.5814], ["H", "8f", 0.1643, 0.4016, 0.4934], ["Cl", "4e", 0, 0.4673, 0.25], ["Cl", "8f", 0.1846, 0.1038, 0.8324]]}}, "values": {"formation_energy_eV_per_atom": -1.19, "energy_above_hull_meV_per_atom": 0, "band_gap_eV": 3.32, "gap_is_direct": true, "least_direct_gap_eV": 3.32, "density_g_per_cm3": 1.96, "volume_Å3_per_atom": 10.27, "magnetic_order": "ferromagnetic", "kind_of_order_is_decided_in_this_method": false, "net_moment_μB_per_formula_unit": 3.0, "dimensions_of_bonding": 0, "is_polar": false, "nearest_neighbours_Å": {"O–H": 0.97, "Cr–O": 2.0, "H–Cl": 2.12, "Cr–Cl": 2.3}, "neighbours": {"Cr": "4 O (2 at 2.00 and 2 at 2.01 Å) and 2 Cl at 2.30 Å [CrO₄Cl₂ octahedron, angles 87 to 93°]", "O1 and O3": "2 H at 0.98 to 1.00 Å (106° apart) and 1 Cr at 2.00 to 2.01 Å", "O2": "2 H at 0.97 and 0.98 Å (106° apart)", "H1 and H6": "1 O at 1.00 Å, facing 1 O at 1.62 to 1.66 Å (O–H···O 171 to 175°)", "H2, H3 and H4": "1 O at 0.98 Å, facing 1 Cl at 2.12 to 2.22 Å (O–H···Cl 153 to 158°)", "H5": "1 O at 0.97 Å, facing 1 O at 1.97 Å (O–H···O 147°)", "Cl1": "6 H (2 at 2.12, 2 at 2.17 and 2 at 2.22 Å)", "Cl2": "1 Cr at 2.30 Å"}, "lowest_mixture_of_other_formulas": [{"formula": "(H3O)Cl·2H2O", "space_group": "Cc", "share_of_atoms": 0.75, "formation_energy_eV_per_atom": -1.04, "structure_is_from": "the Materials Project"}, {"formula": "Cr(OH)3", "space_group": "R-3", "share_of_atoms": 0.159, "formation_energy_eV_per_atom": -1.58, "structure_is_by_analogy": true}, {"formula": "CrCl3", "space_group": "R-3", "share_of_atoms": 0.091, "formation_energy_eV_per_atom": -1.428, "structure_is_from": "the Materials Project"}], "energy_above_that_mixture_meV_per_atom": -29}, "measured": ["Measured: density 1.835 g/cm³ (bright green isomer, (Cr(H2O)4Cl2)Cl.2H2O, 298 K).", "Measured: formation enthalpy -2430 kJ/mol for CrCl3(H2O)6 ([Cr(H2O)4Cl2]Cl·2H2O isomer, 298 K).", "Measured on CrH12Cl3O6 (R-3c): volume 11.10 Å³/atom (diffraction)."], "notes_on_the_results": {"notes": ["The lowest orders that were compared lie within 1 meV per magnetic atom of each other, so in this method the crystal would order only below about 10 K, if at all, unless other pairs of spins couple more strongly.", "The strongest bonds, judged by their lengths, form separate CrO₄H₈Cl₂ and H₂O groups and single Cl atoms, and the shortest contact between those is O–H at 1.62 Å. Between atoms other than H it is O–O at 2.62 Å.", "Another structure of this formula, a measured one (COD 1540998) in space group R-3c, lies 8 meV per atom above the crystal.", "The magnetic order is undecided, since the lowest states are too close to rank with confidence.", "The gap depends on the order: in r²SCAN+U+rVV10 and on the same k-points, another state, with opposed spins and no net moment, has a gap that is 0.13 eV wider.", "Occupations of the d shells' natural orbitals, out of 1 for each spin, with U = 1 eV on Cr: Cr, majority 0.98 × 3, 0.36, 0.26 and minority 0.27, 0.21, 0.08 × 2, 0.07.", "The band gap is direct, at Γ. Both edges of the gap belong to the majority spin."]}, "run_times": {"relaxation_and_ground_state": ["The learned potential PET-OMat, first guess at the structure, which DFT may not use (44 atoms): 14 s on 4 vCPUs (AMD EPYC).", "r²SCAN+U+rVV10 single point, 11 runs: from 8 s (44 atoms, 24 k-points, light settings) to 18 s (88 atoms, 12 k-points, spin-polarised, light settings) on 16 vCPUs (AMD EPYC), summing to 2.1 min.", "r²SCAN+U+rVV10 relaxation, 4 runs (44 atoms, spin-polarised): from 12 s (24 k-points, 2 steps) to 38 s (96 k-points, 2 steps) on 16 vCPUs (AMD EPYC), summing to 1.9 min.", "r²SCAN+U+rVV10 single point with band energies, 2 runs (44 atoms, 96 k-points, spin-polarised): 22 s (bands at 5 k-points) and 44 s (bands at 63 k-points) on 16 vCPUs (AMD EPYC).", "Together these used 84 vCPU-minutes."]}}